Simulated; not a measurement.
{"film": "amorphous SiO₂", "gas": "H₂O", "method": "Plane-wave PAW DFT in VASP 6.6.1, at Γ, in fixed periodic cells with one neutral molecule or atom of the gas. The learned potential PET-MAD-S 1.6, with D3, proposed the sites and paths, and chose the optimiser's steps. Any structure here was then relaxed on r²SCAN+rVV10's own forces, with a cutoff of 400 eV and VASP's standard PAW datasets for most non-metals. Those settings also gave the vibrations, and leave multiple bonds such as N₂'s about 1% too long. Energies are single points at those structures, with more accurate datasets and a cutoff of 600 eV, in r²SCAN+rVV10, rev-vdW-DF2, PBE0-D3(BJ) and r²SCAN. The last lacks long-range dispersion, and any of them may prefer another site or path than the first's. Spin is assumed to be absent. Energies have no zero-point or thermal term, unless they say so.", "cells": "The film is modelled by 6 periodic cells, with no surface, which were chosen from 12 for a low energy, a wide gap and few dangling bonds. First the learned potential PET-MAD-S 1.6 quenched them from the melt at a median of about 80 K/ps, with springs to keep hot anions from pairing. r²SCAN, in an earlier build of our DFT code, then aged each by keeping whichever of over 100 local disturbances lowered it, and r²SCAN+rVV10 relaxed it to zero stress. This case tried 5 of them, with their atoms relaxed again in VASP.", "check_against_measurements": "This case is in the looser set, which missed. r²SCAN+rVV10's medians, with zero-point energy, were compared with measurements by marks that were set beforehand. Plain, melt-quenched amorphous SiO₂ passes, against silica glass. For He, Ne, H₂, O₂, Ar and N₂ the barriers to diffusion are off by 0.11 eV (14%) on average, and the permeabilities, at 200 to 1,000 °C, by a factor of 5. With Kr too, the permeabilities' activation energies are off by 0.16 eV (19%). Ar's barriers are too high, and O₂'s and N₂'s too low. SiO₂ of ordinary density that was built by bond switching is too open: its permeabilities are about 30 times too high, and their activation energies just miss their mark of 25%. A looser set of four barriers to diffusion, whose real films may differ from these cells, is off by 44%, and misses its mark of 35%. He's in amorphous ZrSiO₄ is within 1%, and water's is too low by under 10% in SiO₂ and by about a quarter in porous SiCOH, but H₂'s in hydrogenated carbon is six times too high. Against membranes that probably have pores or defects, with no mark, the activation energies of He and H₂ in SiC:H are six to eight times too high, and in the most methylated SiCOH, He's is about 20% too high and CO₂'s a third of the measured one. So a deposited film may pass a gas far more easily than these cells do.", "known_errors": "These are of the barrier to permeation in r²SCAN+rVV10, with percentages of the values' mean size. A case's cells scatter by 0.42 eV (37%) on average, as a standard deviation, so a median of five is itself rough. In cells of 22 films, nearly all of light elements, eight k-points or single points in a second code (our DFT code) each moved it by under 0.01 eV (under 1%) on average. Relaxing at the final settings moved it by 0.02 eV (1%), mostly through one cell that fell by a fifth. In the learned potential, eight copies of the cell with one molecule lowered it by 0.04 eV (3%) on average, and by up to 0.12 eV, in the 20 that converged. A harder search from another seed gave the same value, to 0.03 eV, in 24 of 28 cells, a lower one in two, a higher one in one, and no path in one. ", "film_alone": {"atoms_in_a_cell": {"O": 72, "Si": 36}, "density_g_per_cm3": 2.27, "median_gap_at_Γ_eV": {"r²SCAN+rVV10": 6.23, "rev-vdW-DF2": 5.43, "PBE0-D3(BJ)": 8.24, "r²SCAN": 6.36}}, "definitions": "A cell's path is the lowest that was found on which the gas can go on without end, in any one direction, through the periodic film. A window is a narrow place between two voids, and a top is a maximum of the energy along a path. The barrier to permeation is the highest top's energy minus the free gas's, and is negative where the whole path lies below that. The barrier to diffusion is that top's energy minus the cell's lowest site's, for a gas that has come to equilibrium among the sites. The gas has to stay whole, with no new covalent bond, though it may bind to a metal's ion, and H₂O, NH₃, HF and H₂ to any cation. Nothing here includes pinholes, cracks, grain boundaries, pores wider than a cell or transport after a reaction, any of which can carry far more in a real film. The potential searched the windows, dropping any hop in which the gas reacts, and it alone shows that a path joins up. DFT converged those of its tops that could be the highest, and their rivals, and then relaxed to both sides of the highest. A ring is a loop of the film's bonds at that top. The gas is followed in straight lines from the top to the minima on both sides, and may cross the smallest ring well before or after the top, which counts only if that ring is still whole. A larger ring is also named if one was found around the gas at the top. A top's lowest vibration is taken for the one along the path, and is left out. The gas's vibrations are harmonic, with the film held. One whose force constant is negative or under 0.05 eV/Å² is listed as soft, and is raised to that wherever it's used. The film's strain energy is that of its atoms as they stand, with the gas taken away, minus the relaxed film's. Two of the film's atoms count as bonded up to 0.33 Å beyond their covalent radii's sum, but not a metal to a metal, Si or Ge, nor two cations that only share an edge. A bond is listed as broken or made only if their distance also changes by more than 0.5 Å.", "cells_with_a_value": 5, "doubts": ["Some of these results are doubtful; see the notes after them."], "median_barrier_to_permeation_eV": {"r²SCAN+rVV10": 0.13, "rev-vdW-DF2": 0.22, "PBE0-D3(BJ)": 0.21, "r²SCAN": 0.31}, "methods_with_dispersion_agree_on_that": {"on_the_sign": true, "spread_eV": 0.09, "as_a_percent_of_r²SCAN+rVV10's": 69}, "median_barrier_to_diffusion_eV": {"r²SCAN+rVV10": 0.63, "rev-vdW-DF2": 0.63, "PBE0-D3(BJ)": 0.6, "r²SCAN": 0.63}, "r²SCAN+rVV10's_medians_with_the_gas's_zero-point_energy_eV": {"permeation": 0.23, "diffusion": 0.68}, "rough_permeability": {"about": "By transition-state theory at each cell's highest top alone: (kT/h) × (q_top/q_gas) × exp(−E/kT) × L²/(3V) ÷ RT. E is the barrier to permeation with no zero-point energy, L the path's repeat and V the cell's volume. q_top is the partition function of the gas's vibrations there, less the lowest, and q_gas the free ideal gas's in a unit volume, both from the bottoms of their wells. Every method takes r²SCAN+rVV10's vibrations. For a dilute gas, the flux through a film is this times the difference in pressure, divided by the thickness. It leaves out other paths and tops, tunnelling, the film's own motion and any change in the film on heating. It's therefore uncertain by a power of ten at best, and by many where the barrier is high, the film is cold or the cells differ. At 25 °C the median cell's lowest site would be half full at about 1e5 Pa, above which the gas isn't dilute and this may not hold.", "median_log10_of_mol_per_m_s_Pa": {"25 °C": {"r²SCAN+rVV10": -18.7, "rev-vdW-DF2": -20.5, "PBE0-D3(BJ)": -20.3, "r²SCAN": -22.2}, "200 °C": {"r²SCAN+rVV10": -17.4, "rev-vdW-DF2": -18.6, "PBE0-D3(BJ)": -18.4, "r²SCAN": -19.5}, "400 °C": {"r²SCAN+rVV10": -16.7, "rev-vdW-DF2": -17.5, "PBE0-D3(BJ)": -17.4, "r²SCAN": -18.1}, "900 °C": {"r²SCAN+rVV10": -15.8, "rev-vdW-DF2": -16.3, "PBE0-D3(BJ)": -16.2, "r²SCAN": -16.6}}, "r²SCAN+rVV10's_in_each_cell": {"25 °C": [-19.8, -19.0, -18.6, -12.3, -18.7], "200 °C": [-18.3, -17.7, -17.4, -13.2, -17.3], "400 °C": [-17.5, -17.0, -16.7, -13.6, -16.5], "900 °C": [-16.6, -16.1, -15.8, -13.8, -15.5]}}, "by_cell": {"cell 1": {"search": "The potential tried 73 windows and relaxed 77 hops among 57 sites, in 46,945 force calls. The path repeats after 11.4 Å. DFT was run at 5 of its 9 tops, and at 5 of rival paths.", "highest_top": {"energy_above_the_free_gas_eV": {"r²SCAN+rVV10": 0.14, "rev-vdW-DF2": 0.14, "PBE0-D3(BJ)": 0.21, "r²SCAN": 0.31}, "r²SCAN+rVV10": {"it_is": "a structure that was relaxed across the path, where the energy was still rising", "zero-point_energy_above_the_free_gas's_eV": 0.13, "gas's_wavenumbers_per_cm": [260, 300, 360, 550, 770, 1580, 3720, 3830], "gas's_bonds_Å": [0.968, 0.969], "nearest_contacts_Å": "O···Si 2.01, H···O 2.18, H···O 2.24, H···O 2.38, H···O 2.58, O···O 2.79", "gas's_Bader_charge": 0.03, "from_its_centre_to_the_untouched_film's_nearest_atom_Å": 1.96, "film's_largest_move_Å": "O 0.39", "film's_strain_energy_eV": 1.21, "film's_bonds_changed": "none", "gas's_atoms_from_its_centre_Å": "O 0.01 0.06 -0.01; H -0.69 -0.48 -0.42; H 0.49 -0.49 0.63", "film's_atoms_within_4_Å_of_that_centre": "Si -0.61 1.78 0.83; O 0.78 1.42 1.64; O -2.06 1.12 0.34; O -0.12 2.82 -0.35; O -2.02 -2.02 1.16; O -2.07 -2.11 -1.45; O 3.20 0.21 -0.94; O -1.34 2.63 2.09; O 3.18 -1.59 0.90; Si 1.79 1.44 2.88; Si -2.39 -2.97 -0.11; Si 3.51 -1.36 -0.66; O 2.61 -2.22 -1.69; Si -3.65 1.39 0.36"}}, "barrier_to_diffusion_eV": {"r²SCAN+rVV10": 0.63, "rev-vdW-DF2": 0.5, "PBE0-D3(BJ)": 0.6, "r²SCAN": 0.61}}, "cell 2": {"search": "The potential tried 71 windows and relaxed 50 hops among 45 sites, in 34,576 force calls. The path repeats after 11.6 Å. DFT was run at 2 of its 6 tops, and at 2 of rival paths. It found a dip beside the highest, and so searched on beyond that.", "highest_top": {"energy_above_the_free_gas_eV": {"r²SCAN+rVV10": 0.13, "rev-vdW-DF2": 0.24, "PBE0-D3(BJ)": 0.23, "r²SCAN": 0.34}, "r²SCAN+rVV10": {"it_is": "a converged saddle", "zero-point_energy_above_the_free_gas's_eV": 0.1, "gas's_wavenumbers_per_cm": [160, 320, 380, 440, 550, 1570, 3730, 3820], "gas's_bonds_Å": [0.967, 0.967], "nearest_contacts_Å": "H···O 1.79, O···Si 2.02, H···O 2.16, H···O 2.24, H···O 2.33, O···O 2.49", "gas's_Bader_charge": -0.01, "from_its_centre_to_the_untouched_film's_nearest_atom_Å": 2.11, "film's_largest_move_Å": "O 0.32", "film's_strain_energy_eV": 0.94, "film's_bonds_changed": "none", "gas's_atoms_from_its_centre_Å": "O -0.04 0.05 0.00; H -0.32 -0.86 0.14; H 0.92 0.06 -0.12", "film's_atoms_within_4_Å_of_that_centre": "Si -1.42 1.51 -0.18; O -2.32 0.14 -0.01; O -0.64 1.88 -1.59; O -0.62 2.24 1.05; O 2.44 -0.81 0.24; O 0.71 -2.75 0.25; O 2.53 1.68 -0.59; Si 2.31 -2.44 0.05; Si 3.35 0.53 0.21; Si -0.04 2.44 2.51; O 1.50 1.94 2.65; Si -0.77 1.67 -3.16; O -1.39 0.19 -3.41; Si -3.63 -0.64 -0.54; O -2.71 2.60 -0.28; O -1.64 -3.32 -0.79; O -0.98 1.58 3.50; Si -0.35 -3.95 -0.06"}}, "barrier_to_diffusion_eV": {"r²SCAN+rVV10": 0.63, "rev-vdW-DF2": 0.63, "PBE0-D3(BJ)": 0.6, "r²SCAN": 0.63}, "the_step_across_that_top_in_r²SCAN+rVV10": {"gas's_move_Å": 1.1, "film's_largest_move_Å": 0.5, "top_above_the_minima_on_its_two_sides,_at_the_relaxations'_settings_eV": [0.02, 0.07]}}, "cell 3": {"search": "The potential tried 71 windows and relaxed 22 hops among 55 sites, in 24,294 force calls. The path repeats after 12.0 Å. DFT was run at 3 of its 18 tops, and at 1 of rival paths.", "highest_top": {"energy_above_the_free_gas_eV": {"r²SCAN+rVV10": 0.11, "rev-vdW-DF2": 0.22, "PBE0-D3(BJ)": 0.21, "r²SCAN": 0.3}, "r²SCAN+rVV10": {"it_is": "a converged saddle", "zero-point_energy_above_the_free_gas's_eV": 0.1, "gas's_wavenumbers_per_cm": [190, 270, 320, 350, 500, 1600, 3760, 3870], "gas's_bonds_Å": [0.965, 0.965], "nearest_contacts_Å": "H···O 2.00, H···O 2.27, H···O 2.29, O···O 2.46, O···O 2.50, O···Si 2.53", "gas's_Bader_charge": 0.0, "from_its_centre_to_the_untouched_film's_nearest_atom_Å": 2.16, "film's_largest_move_Å": "O 0.43", "film's_strain_energy_eV": 0.46, "film's_bonds_changed": "none", "gas's_atoms_from_its_centre_Å": "O -0.05 0.03 -0.03; H 0.26 -0.85 -0.26; H 0.53 0.35 0.68", "film's_atoms_within_4_Å_of_that_centre": "O -1.11 2.24 0.26; O -2.23 -0.03 -1.25; Si -2.29 1.19 -0.21; O 1.78 -1.64 1.27; O 1.31 0.68 2.49; O 1.00 -2.89 -0.92; O -3.07 0.64 1.12; O -1.33 -2.38 -1.91; Si 2.29 -0.64 2.43; Si -2.66 -1.54 -1.60; Si 1.84 -3.06 0.47; O -1.20 0.76 3.48; Si 0.29 1.43 3.55; Si -0.91 3.84 0.06; Si -0.17 -3.47 -1.91"}}, "barrier_to_diffusion_eV": {"r²SCAN+rVV10": 0.65, "rev-vdW-DF2": 0.66, "PBE0-D3(BJ)": 0.65, "r²SCAN": 0.65}, "the_step_across_that_top_in_r²SCAN+rVV10": {"gas's_move_Å": 4.4, "film's_largest_move_Å": 0.3, "smallest_ring_found_that_the_gas_passes_through": "Si₈O₈", "top_above_the_minima_on_its_two_sides,_at_the_relaxations'_settings_eV": [0.41, 0.63]}}, "cell 4": {"search": "The potential tried 71 windows and relaxed 46 hops among 63 sites, in 32,523 force calls. The path repeats after 12.0 Å. DFT was run at 5 of its 8 tops, and at 8 of rival paths. It found a dip beside the highest, and so searched on beyond that.", "highest_top": {"energy_above_the_free_gas_eV": {"r²SCAN+rVV10": -0.22, "rev-vdW-DF2": -0.12, "PBE0-D3(BJ)": -0.15, "r²SCAN": -0.05}, "r²SCAN+rVV10": {"it_is": "the highest of a few structures that were relaxed across the path, as no saddle converged near the proposed one", "zero-point_energy_above_the_free_gas's_eV": 0.08, "gas's_wavenumbers_per_cm": [100, 220, 260, 300, 480, 1610, 3730, 3840], "gas's_bonds_Å": [0.967, 0.968], "nearest_contacts_Å": "H···O 1.86, H···O 2.35, H···O 2.66, H···Si 2.78, H···O 2.92, H···Si 2.99", "gas's_Bader_charge": 0.0, "from_its_centre_to_the_untouched_film's_nearest_atom_Å": 2.48, "film's_largest_move_Å": "O 0.25", "film's_strain_energy_eV": 0.09, "film's_bonds_changed": "none", "gas's_atoms_from_its_centre_Å": "O -0.03 -0.04 0.04; H 0.03 0.92 0.13; H 0.50 -0.26 -0.74", "film's_atoms_within_4_Å_of_that_centre": "O -2.41 0.54 1.15; O 1.90 -0.55 -1.93; O -2.36 -1.91 0.29; Si -2.48 -1.00 1.60; O -1.31 2.82 0.48; O 2.92 1.25 -0.03; O -1.31 -1.46 2.60; Si 3.19 0.19 -1.25; Si -2.72 2.01 0.62; O -2.34 -1.33 -2.36; O -0.03 -1.31 -3.59; Si -2.91 -2.26 -1.16; O 1.29 0.30 3.64; Si 1.56 -1.18 -3.43; O 2.28 -1.95 2.63"}}, "barrier_to_diffusion_eV": {"r²SCAN+rVV10": 0.31, "rev-vdW-DF2": 0.26, "PBE0-D3(BJ)": 0.28, "r²SCAN": 0.28}, "the_step_across_that_top_in_r²SCAN+rVV10": {"gas's_move_Å": 0.4, "film's_largest_move_Å": 0.1}}, "cell 5": {"search": "The potential tried 73 windows and relaxed 67 hops among 62 sites, in 55,957 force calls. The path repeats after 15.9 Å. DFT was run at 3 of its 10 tops, and at 13 of rival paths.", "highest_top": {"energy_above_the_free_gas_eV": {"r²SCAN+rVV10": 0.14, "rev-vdW-DF2": 0.3, "PBE0-D3(BJ)": 0.24, "r²SCAN": 0.35}, "r²SCAN+rVV10": {"it_is": "the highest of a few structures that were relaxed across the path, as no saddle converged near the proposed one", "zero-point_energy_above_the_free_gas's_eV": 0.1, "gas's_wavenumbers_per_cm": [120, 240, 320, 390, 540, 1580, 3770, 3890], "gas's_bonds_Å": [0.963, 0.965], "nearest_contacts_Å": "H···O 1.71, H···O 2.20, H···O 2.25, H···Si 2.61, H···O 2.64, H···Si 2.85", "gas's_Bader_charge": -0.02, "from_its_centre_to_the_untouched_film's_nearest_atom_Å": 2.18, "film's_largest_move_Å": "O 0.35", "film's_strain_energy_eV": 0.31, "film's_bonds_changed": "none", "gas's_atoms_from_its_centre_Å": "O -0.05 -0.02 0.04; H 0.70 0.55 0.25; H 0.08 -0.29 -0.88", "film's_atoms_within_4_Å_of_that_centre": "O 0.36 0.41 2.42; O -0.44 -1.17 -2.25; O 1.85 2.07 -0.95; Si -1.15 0.94 2.61; O -1.04 1.45 -2.52; O -2.32 -0.04 2.11; O -1.24 2.37 1.83; O 1.65 -1.94 2.06; Si -1.10 0.00 -3.19; Si 1.35 -0.67 3.06; O -0.74 -2.95 1.62; O -1.95 -2.80 -0.65; Si -1.00 -2.68 -1.99; O 1.30 3.06 1.49; Si 1.74 3.40 -0.03; O -2.68 2.65 -0.74; O 2.35 0.63 -3.07; Si 0.78 -3.31 2.04"}}, "barrier_to_diffusion_eV": {"r²SCAN+rVV10": 0.73, "rev-vdW-DF2": 0.8, "PBE0-D3(BJ)": 0.73, "r²SCAN": 0.75}, "the_step_across_that_top_in_r²SCAN+rVV10": {"gas's_move_Å": 4.1, "film's_largest_move_Å": 0.3, "smallest_ring_found_that_the_gas_passes_through": "Si₁₁O₁₁", "top_above_the_minima_on_its_two_sides,_at_the_relaxations'_settings_eV": [0.59, 0.28]}}}, "notes_on_the_results": {"doubts": ["The relaxations from the two sides of cell 1's highest top ended in about the same place, so DFT hasn't shown what it joins.", "At cell 1's highest top, no saddle was accepted, and the energy was still rising along the proposed direction, so that value could be too low or too high.", "Across cell 4's highest top the gas's centre moves only 0.4 Å, so there it only turns or shifts, and a lower path may avoid that.", "In r²SCAN+rVV10 the gas stops in a dip beside cell 4's highest top, and the top beyond that dip wasn't found, so the value is only a lower bound for that path.", "In cell 4, r²SCAN+rVV10 confirmed no saddle at 3 of the path's tops, and slid well aside and below the proposal there, so the value may be too low.", "The search in cell 5 stopped at its limit, so a lower path is more likely to have been missed there."]}, "run_times": ["r²SCAN+rVV10 relaxation and vibrations of the free gas, in VASP (3 atoms): 507 s on 16 vCPUs (Intel Xeon).", "single points in r²SCAN+rVV10, then rev-vdW-DF2, then r²SCAN, then PBE0-D3(BJ), in VASP, 16 runs (3 to 111 atoms): 158 to 1,739 s each on 16 vCPUs (AMD EPYC, Intel Xeon).", "r²SCAN+rVV10 relaxation of the film alone, in VASP, 8 runs (108 atoms): 171 to 3,598 s each on 16 vCPUs (AMD EPYC, Intel Xeon).", "the search for sites and paths with the learned potential PET-MAD-S 1.6, 5 runs (111 atoms): 4,381 to 9,661 s each on 16 vCPUs (AMD EPYC).", "r²SCAN+rVV10 relaxation of the gas at a site, in VASP, 20 runs (111 atoms): 132 to 424 s each on 16 vCPUs (AMD EPYC, Intel Xeon).", "r²SCAN+rVV10 search for the saddle at a top, in VASP, 49 runs (111 atoms): 291 to 8,094 s each on 16 vCPUs (AMD EPYC, Intel Xeon).", "r²SCAN+rVV10 relaxations from both sides of the highest top, in VASP, 6 runs (111 atoms): 911 to 1,992 s each on 16 vCPUs (AMD EPYC, Intel Xeon).", "single points in r²SCAN+rVV10, in VASP, 10 runs (108 atoms): 236 to 355 s each on 16 vCPUs (AMD EPYC).", "r²SCAN+rVV10 vibrations of the gas in the held film, in VASP, 10 runs (111 atoms): 918 to 1,435 s each on 16 vCPUs (AMD EPYC, Intel Xeon)."]}